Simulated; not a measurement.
{"formula": "C18H18Br2N2O2", "space_group": "P-1", "property": "spin–orbit splittings at the band edges", "method": {"name": "r²SCAN with spin–orbit coupling", "program": "dft", "known_error": "In our tests on 11 semiconductors with no atom heavier than tellurium, r²SCAN's split-off energies were typically 5% under the measured ones (in Carrier and Wei, arXiv:cond-mat/0403409), while its gaps are usually too narrow, and its spin splittings have had only one test against measurement (Sakano et al., arXiv:1205.3005)."}, "notes": ["The bands, and so the gap, were made self-consistent with spin–orbit coupling, with no atom moved.", "The crystal has an inversion, which with time reversal keeps every level twofold, so no band's spins are split.", "The remaining notes are on the crystal's structure and ground state.", "In a crystal of molecules, the gap in r²SCAN+rVV10 was typically 35 to 45% narrower than by G₀W₀ in our tests."], "structure": {"cell": {"a": 5.001, "b": 8.162, "c": 10.482, "alpha": 95.71, "beta": 100.63, "gamma": 94.23}, "sites": [["C", "2i", 0.0228, 0.2395, 0.0226], ["C", "2i", 0.0578, 0.8343, 0.7646], ["C", "2i", 0.0728, 0.9899, 0.5687], ["C", "2i", 0.0909, 0.1314, 0.3675], ["C", "2i", 0.1184, 0.392, 0.847], ["C", "2i", 0.135, 0.671, 0.2263], ["C", "2i", 0.1962, 0.3459, 0.9715], ["C", "2i", 0.2257, 0.8273, 0.0551], ["C", "2i", 0.3049, 0.7828, 0.1797], ["H", "2i", 0.108, 0.1105, 0.628], ["H", "2i", 0.1319, 0.2504, 0.4294], ["H", "2i", 0.2505, 0.4775, 0.8084], ["H", "2i", 0.2733, 0.9461, 0.5658], ["H", "2i", 0.2902, 0.0892, 0.3592], ["H", "2i", 0.3126, 0.2019, 0.1827], ["H", "2i", 0.358, 0.9139, 0.0184], ["H", "2i", 0.3919, 0.3943, 0.0312], ["H", "2i", 0.4981, 0.8355, 0.2391], ["O", "2i", 0.3087, 0.8347, 0.7912], ["N", "2i", 0.1075, 0.201, 0.1505], ["Br", "2i", 0.2559, 0.6026, 0.3942]], "relaxed_in": "r²SCAN+rVV10", "starting_structure": "a measured one from the Crystallography Open Database"}, "values": {"r²SCAN_gap_without_the_coupling_eV": 3.66, "r²SCAN_gap_with_the_coupling_eV": 3.66, "valence_top_at": "Γ", "conduction_bottom_at": "Γ", "valence_spin_splitting_meV": 0, "valence_spin_splitting_coefficient_α_eV_Å": 0, "conduction_spin_splitting_meV": 0, "conduction_spin_splitting_coefficient_α_eV_Å": 0}, "ground_state": {"method": "r²SCAN+rVV10", "program": "dft", "energy_above_hull_meV_per_atom": 215, "magnetic_order": "none"}, "notes_on_the_results": {"notes": ["Without the coupling, neither edge is a threefold level that lies clear of the other bands, so no split-off energy is given.", "The remaining notes are on the crystal's structure and ground state.", "Its volume ends 7% smaller than in the measured structure from which it began. The calculation leaves out thermal and zero-point expansion."]}, "run_times": {"this_property": ["r²SCAN single point, 2 runs (42 atoms): 6 s (30 k-points) and 21 s (96 k-points) on 16 vCPUs (Intel Xeon).", "r²SCAN single point with band energies, 2 runs (42 atoms, 30 k-points): 4 s (bands at 14 k-points) and 8 s (bands at 106 k-points) on 16 vCPUs (AMD EPYC).", "r²SCAN+SOC single point with band energies (42 atoms, 30 k-points, with a search for the band edges over many further k-points): 33 s on 16 vCPUs (Intel Xeon).", "Together these used 19 vCPU-minutes."]}}